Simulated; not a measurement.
{"series": "A film of tetragonal (P4mm) PbTiO₃ (001), 17 cation planes thick, ending in TiO₂, between SrO-ended SrRuO₃(001) electrodes", "what_changes": "the film's strain in its plane", "about": "These values are gathered from the members' own records, and the series may have further members that aren't given here. A pair of members is compared in the methods that have both. The methods disagree on it if two put it in opposite orders, each by more than any stated margin, and it's otherwise too close to tell if one is within that margin. Signs are counted likewise. A percentage is null where the mean size is within the margin. Agreement between methods doesn't show that they're right.", "quantities": [{"quantity": "the electron barrier at the top electrode, with the polarisation pointing towards it, with HSE06's band edges, in eV", "methods_and_checks": ["Each is a shorted, periodic stack at 0 K, relaxed in r²SCAN+rVV10 in VASP from one domain, with interfaces that the learned potential PET-MAD proposed. The other methods are single points on that structure. The electrodes are strained onto the film, by amounts and in cells that can differ between members. An alloy is one ordered arrangement. A stack with an electrode of pure Fe, Co or Ni has collinear spin, and any other has no spin, even if it's magnetic. A barrier is the distance from the Fermi level to the film's band edge, extrapolated to its outermost cations along the straight line of the electrostatic potential at its middle's atoms, whose slope is the field. In a polar (001) fluorite that line is fitted with a tail from each face, which falls to 31% a plane, so its field is the one that the middle would have without the faces' distortions. The values with HSE06's edges are r²SCAN+rVV10's, moved by HSE06's shift of the edge in the film's bulk, so for one bulk their changes are r²SCAN+rVV10's own. These ideal interfaces miss our marks against measured ones, which are rough, oxidised and full of defects. Our 52 barriers with HSE06's edges are a mean of 0.6 eV (28%) off, counting three that we couldn't calculate as wholly wrong, and their changes between electrodes 0.47 eV (94%), with 71% of signs right. In GaN the Fermi level always came out too near the valence band, by up to 1.2 eV. In our own tests, HSE06 in the whole stack differed from its edges alone by a mean of 0.15 eV, and by up to 0.7 (25%). An electrode twice as thick moved two stacks' barriers by up to 0.07 eV (3%), and Quantum ESPRESSO matched VASP's PBEsol barriers to a mean of 0.01 eV (under 1%). Faces of nearly the same energy can have very different barriers, and the search can miss a lower one. Between HfO₂, Hf₀.₅Zr₀.₅O₂ and ZrO₂ on one electrode, beyond the usual shift between those films, 30% of the barriers differed by over 0.25 eV (14% of their mean), and the worst by 2.5 eV, which can reverse the change on switching. So such a difference may come from the face that was found, and not from the film or electrode."], "members": [{"member": "at −3% strain", "note": "It has doubts on the k-mesh. "}, {"member": "at −2% strain", "note": "It has doubts on the k-mesh. "}, {"member": "at −1% strain", "note": "It has doubts on the k-mesh and spin. "}, {"member": "at the polar bulk's lattice", "note": "It has doubts on the k-mesh, spin and carriers that may spill into the film in r²SCAN+rVV10.", "HSE06's edges on r²SCAN+rVV10's line-up": 0.52}]}, {"quantity": "the electron barrier at the top electrode, with the polarisation pointing towards it, in eV", "methods_and_checks": ["Each is a shorted, periodic stack at 0 K, relaxed in r²SCAN+rVV10 in VASP from one domain, with interfaces that the learned potential PET-MAD proposed. The other methods are single points on that structure. The electrodes are strained onto the film, by amounts and in cells that can differ between members. An alloy is one ordered arrangement. A stack with an electrode of pure Fe, Co or Ni has collinear spin, and any other has no spin, even if it's magnetic. A barrier is the distance from the Fermi level to the film's band edge, extrapolated to its outermost cations along the straight line of the electrostatic potential at its middle's atoms, whose slope is the field. In a polar (001) fluorite that line is fitted with a tail from each face, which falls to 31% a plane, so its field is the one that the middle would have without the faces' distortions. These ideal interfaces miss our marks against measured ones, which are rough, oxidised and full of defects. Our 52 barriers with HSE06's edges are a mean of 0.6 eV (28%) off, counting three that we couldn't calculate as wholly wrong, and their changes between electrodes 0.47 eV (94%), with 71% of signs right. In GaN the Fermi level always came out too near the valence band, by up to 1.2 eV. In our own tests, HSE06 in the whole stack differed from its edges alone by a mean of 0.15 eV, and by up to 0.7 (25%). An electrode twice as thick moved two stacks' barriers by up to 0.07 eV (3%), and Quantum ESPRESSO matched VASP's PBEsol barriers to a mean of 0.01 eV (under 1%). Faces of nearly the same energy can have very different barriers, and the search can miss a lower one. Between HfO₂, Hf₀.₅Zr₀.₅O₂ and ZrO₂ on one electrode, beyond the usual shift between those films, 30% of the barriers differed by over 0.25 eV (14% of their mean), and the worst by 2.5 eV, which can reverse the change on switching. So such a difference may come from the face that was found, and not from the film or electrode."], "members": [{"member": "at −3% strain", "note": "It has doubts on the k-mesh. ", "r²SCAN+rVV10": -0.55, "PBEsol": -0.53, "LDA": -0.53, "RPBE": -0.53, "TASK": -0.56}, {"member": "at −2% strain", "note": "It has doubts on the k-mesh. ", "r²SCAN+rVV10": -0.47, "PBEsol": -0.46, "LDA": -0.46, "RPBE": -0.46, "TASK": -0.47}, {"member": "at −1% strain", "note": "It has doubts on the k-mesh and spin. ", "r²SCAN+rVV10": -0.24, "PBEsol": -0.28, "LDA": -0.29, "RPBE": -0.27, "TASK": -0.2}, {"member": "at the polar bulk's lattice", "note": "It has doubts on the k-mesh, spin and carriers that may spill into the film in r²SCAN+rVV10.", "r²SCAN+rVV10": 0.0, "PBEsol": -0.15, "LDA": -0.18, "RPBE": -0.12, "TASK": 0.09}], "agreement": {"margin": 0.05, "all methods": {"on_each_pair's_order": {"agree": 6, "disagree": 0}}, "PBEsol against r²SCAN+rVV10": {"on_each_member's_sign": {"disagree": 0}, "on_each_pair's_order": {"agree": 6, "disagree": 0}, "mean_difference": -0.04, "mean_absolute_difference_as_percent_of_the_mean_size": 17.5, "mean_absolute_difference_in_changes_between_members_as_percent_of_their_mean_size": 29.8}, "LDA against r²SCAN+rVV10": {"on_each_member's_sign": {"disagree": 0}, "on_each_pair's_order": {"agree": 6, "disagree": 0}, "mean_difference": -0.05, "mean_absolute_difference_as_percent_of_the_mean_size": 20.6, "mean_absolute_difference_in_changes_between_members_as_percent_of_their_mean_size": 35.1}, "RPBE against r²SCAN+rVV10": {"on_each_member's_sign": {"disagree": 0}, "on_each_pair's_order": {"agree": 6, "disagree": 0}, "mean_difference": -0.03, "mean_absolute_difference_as_percent_of_the_mean_size": 14.3, "mean_absolute_difference_in_changes_between_members_as_percent_of_their_mean_size": 24.5}, "TASK against r²SCAN+rVV10": {"on_each_member's_sign": {"disagree": 0}, "on_each_pair's_order": {"agree": 6, "disagree": 0}, "mean_difference": 0.03, "mean_absolute_difference_as_percent_of_the_mean_size": 11.1, "mean_absolute_difference_in_changes_between_members_as_percent_of_their_mean_size": 18.1}}}, {"quantity": "the electron barrier at the top electrode, with the polarisation pointing away from it, with HSE06's band edges, in eV", "methods_and_checks": ["Each is a shorted, periodic stack at 0 K, relaxed in r²SCAN+rVV10 in VASP from one domain, with interfaces that the learned potential PET-MAD proposed. The other methods are single points on that structure. The electrodes are strained onto the film, by amounts and in cells that can differ between members. An alloy is one ordered arrangement. A stack with an electrode of pure Fe, Co or Ni has collinear spin, and any other has no spin, even if it's magnetic. A barrier is the distance from the Fermi level to the film's band edge, extrapolated to its outermost cations along the straight line of the electrostatic potential at its middle's atoms, whose slope is the field. In a polar (001) fluorite that line is fitted with a tail from each face, which falls to 31% a plane, so its field is the one that the middle would have without the faces' distortions. The values with HSE06's edges are r²SCAN+rVV10's, moved by HSE06's shift of the edge in the film's bulk, so for one bulk their changes are r²SCAN+rVV10's own. These ideal interfaces miss our marks against measured ones, which are rough, oxidised and full of defects. Our 52 barriers with HSE06's edges are a mean of 0.6 eV (28%) off, counting three that we couldn't calculate as wholly wrong, and their changes between electrodes 0.47 eV (94%), with 71% of signs right. In GaN the Fermi level always came out too near the valence band, by up to 1.2 eV. In our own tests, HSE06 in the whole stack differed from its edges alone by a mean of 0.15 eV, and by up to 0.7 (25%). An electrode twice as thick moved two stacks' barriers by up to 0.07 eV (3%), and Quantum ESPRESSO matched VASP's PBEsol barriers to a mean of 0.01 eV (under 1%). Faces of nearly the same energy can have very different barriers, and the search can miss a lower one. Between HfO₂, Hf₀.₅Zr₀.₅O₂ and ZrO₂ on one electrode, beyond the usual shift between those films, 30% of the barriers differed by over 0.25 eV (14% of their mean), and the worst by 2.5 eV, which can reverse the change on switching. So such a difference may come from the face that was found, and not from the film or electrode."], "members": [{"member": "at −3% strain", "note": "It has doubts on the k-mesh. "}, {"member": "at −2% strain", "note": "It has doubts on the k-mesh. "}, {"member": "at −1% strain", "note": "It has doubts on the k-mesh and spin. ", "HSE06's edges on r²SCAN+rVV10's line-up": 2.1}, {"member": "at the polar bulk's lattice", "note": "It has doubts on the k-mesh, spin and carriers that may spill into the film in r²SCAN+rVV10."}]}, {"quantity": "the electron barrier at the top electrode, with the polarisation pointing away from it, in eV", "methods_and_checks": ["Each is a shorted, periodic stack at 0 K, relaxed in r²SCAN+rVV10 in VASP from one domain, with interfaces that the learned potential PET-MAD proposed. The other methods are single points on that structure. The electrodes are strained onto the film, by amounts and in cells that can differ between members. An alloy is one ordered arrangement. A stack with an electrode of pure Fe, Co or Ni has collinear spin, and any other has no spin, even if it's magnetic. A barrier is the distance from the Fermi level to the film's band edge, extrapolated to its outermost cations along the straight line of the electrostatic potential at its middle's atoms, whose slope is the field. In a polar (001) fluorite that line is fitted with a tail from each face, which falls to 31% a plane, so its field is the one that the middle would have without the faces' distortions. These ideal interfaces miss our marks against measured ones, which are rough, oxidised and full of defects. Our 52 barriers with HSE06's edges are a mean of 0.6 eV (28%) off, counting three that we couldn't calculate as wholly wrong, and their changes between electrodes 0.47 eV (94%), with 71% of signs right. In GaN the Fermi level always came out too near the valence band, by up to 1.2 eV. In our own tests, HSE06 in the whole stack differed from its edges alone by a mean of 0.15 eV, and by up to 0.7 (25%). An electrode twice as thick moved two stacks' barriers by up to 0.07 eV (3%), and Quantum ESPRESSO matched VASP's PBEsol barriers to a mean of 0.01 eV (under 1%). Faces of nearly the same energy can have very different barriers, and the search can miss a lower one. Between HfO₂, Hf₀.₅Zr₀.₅O₂ and ZrO₂ on one electrode, beyond the usual shift between those films, 30% of the barriers differed by over 0.25 eV (14% of their mean), and the worst by 2.5 eV, which can reverse the change on switching. So such a difference may come from the face that was found, and not from the film or electrode."], "members": [{"member": "at −3% strain", "note": "It has doubts on the k-mesh. ", "r²SCAN+rVV10": 2.22, "PBEsol": 1.77, "LDA": 1.72, "RPBE": 1.86, "TASK": 2.55}, {"member": "at −2% strain", "note": "It has doubts on the k-mesh. ", "LDA": 1.38, "RPBE": 1.52, "TASK": 2.13}, {"member": "at −1% strain", "note": "It has doubts on the k-mesh and spin. ", "r²SCAN+rVV10": 1.57, "PBEsol": 1.2, "LDA": 1.16, "RPBE": 1.27, "TASK": 1.82}, {"member": "at the polar bulk's lattice", "note": "It has doubts on the k-mesh, spin and carriers that may spill into the film in r²SCAN+rVV10.", "r²SCAN+rVV10": 1.47, "PBEsol": 1.13, "LDA": 1.08, "RPBE": 1.2, "TASK": 1.71}]}, {"quantity": "the upward polarisation in the film's middle, as a share of the bulk's at the same strain, after relaxing from the upward state", "methods_and_checks": ["Each is a shorted, periodic stack at 0 K, relaxed in r²SCAN+rVV10 in VASP from one domain, with interfaces that the learned potential PET-MAD proposed. The other methods are single points on that structure. The electrodes are strained onto the film, by amounts and in cells that can differ between members. An alloy is one ordered arrangement. A stack with an electrode of pure Fe, Co or Ni has collinear spin, and any other has no spin, even if it's magnetic. The barriers' changes on switching also miss our mark. Eight are a mean of 0.7 eV (130%) from measured ones, which is worse than guessing no change. SrRuO₃'s screening length on BaTiO₃ is 2.1 and 3.4 times two measured ones. An electrode twice as thick moved two stacks' changes by 0.05 eV (14 and 10%). Faces of nearly the same energy can have very different barriers, and the search can miss a lower one. Between HfO₂, Hf₀.₅Zr₀.₅O₂ and ZrO₂ on one electrode, beyond the usual shift between those films, 30% of the barriers differed by over 0.25 eV (14% of their mean), and the worst by 2.5 eV, which can reverse the change on switching. So such a difference may come from the face that was found, and not from the film or electrode."], "members": [{"member": "at −3% strain", "note": "It has doubts on the k-mesh. ", "r²SCAN+rVV10": 0.78}, {"member": "at −2% strain", "note": "It has doubts on the k-mesh. ", "r²SCAN+rVV10": 0.67}, {"member": "at −1% strain", "note": "It has doubts on the k-mesh and spin. ", "r²SCAN+rVV10": 0.55}, {"member": "at the polar bulk's lattice", "note": "It has doubts on the k-mesh, spin and carriers that may spill into the film in r²SCAN+rVV10.", "r²SCAN+rVV10": 0.5}]}, {"quantity": "the top electrode's electron barrier with the polarisation pointing away from it, less that with it pointing towards it, in eV", "methods_and_checks": ["Each is a shorted, periodic stack at 0 K, relaxed in r²SCAN+rVV10 in VASP from one domain, with interfaces that the learned potential PET-MAD proposed. The other methods are single points on that structure. The electrodes are strained onto the film, by amounts and in cells that can differ between members. An alloy is one ordered arrangement. A stack with an electrode of pure Fe, Co or Ni has collinear spin, and any other has no spin, even if it's magnetic. A barrier is the distance from the Fermi level to the film's band edge, extrapolated to its outermost cations along the straight line of the electrostatic potential at its middle's atoms, whose slope is the field. In a polar (001) fluorite that line is fitted with a tail from each face, which falls to 31% a plane, so its field is the one that the middle would have without the faces' distortions. A cubic electrode on a perovskite starts from one registry in both polarities, and otherwise each polarity has its own lowest interfaces. A change in their bonding can outweigh the imperfect screening, and reverse the sign. The barriers' changes on switching also miss our mark. Eight are a mean of 0.7 eV (130%) from measured ones, which is worse than guessing no change. SrRuO₃'s screening length on BaTiO₃ is 2.1 and 3.4 times two measured ones. An electrode twice as thick moved two stacks' changes by 0.05 eV (14 and 10%). Faces of nearly the same energy can have very different barriers, and the search can miss a lower one. Between HfO₂, Hf₀.₅Zr₀.₅O₂ and ZrO₂ on one electrode, beyond the usual shift between those films, 30% of the barriers differed by over 0.25 eV (14% of their mean), and the worst by 2.5 eV, which can reverse the change on switching. So such a difference may come from the face that was found, and not from the film or electrode."], "members": [{"member": "at −3% strain", "note": "It has doubts on the k-mesh. "}, {"member": "at −2% strain", "note": "It has doubts on the k-mesh. "}, {"member": "at −1% strain", "note": "It has doubts on the k-mesh and spin. "}, {"member": "at the polar bulk's lattice", "note": "It has doubts on the k-mesh, spin and carriers that may spill into the film in r²SCAN+rVV10.", "PBEsol": 1.28, "LDA": 1.26, "RPBE": 1.31, "TASK": 1.62}]}, {"quantity": "the top electrode's effective screening length, in Å", "methods_and_checks": ["Each is a shorted, periodic stack at 0 K, relaxed in r²SCAN+rVV10 in VASP from one domain, with interfaces that the learned potential PET-MAD proposed. The other methods are single points on that structure. The electrodes are strained onto the film, by amounts and in cells that can differ between members. An alloy is one ordered arrangement. A stack with an electrode of pure Fe, Co or Ni has collinear spin, and any other has no spin, even if it's magnetic. A barrier is the distance from the Fermi level to the film's band edge, extrapolated to its outermost cations along the straight line of the electrostatic potential at its middle's atoms, whose slope is the field. In a polar (001) fluorite that line is fitted with a tail from each face, which falls to 31% a plane, so its field is the one that the middle would have without the faces' distortions. The effective screening length is ε₀ times the barrier's change on switching, over the displacement field's. A cubic electrode on a perovskite starts from one registry in both polarities, and otherwise each polarity has its own lowest interfaces. A change in their bonding can outweigh the imperfect screening, and reverse the sign. The barriers' changes on switching also miss our mark. Eight are a mean of 0.7 eV (130%) from measured ones, which is worse than guessing no change. SrRuO₃'s screening length on BaTiO₃ is 2.1 and 3.4 times two measured ones. An electrode twice as thick moved two stacks' changes by 0.05 eV (14 and 10%). Faces of nearly the same energy can have very different barriers, and the search can miss a lower one. Between HfO₂, Hf₀.₅Zr₀.₅O₂ and ZrO₂ on one electrode, beyond the usual shift between those films, 30% of the barriers differed by over 0.25 eV (14% of their mean), and the worst by 2.5 eV, which can reverse the change on switching. So such a difference may come from the face that was found, and not from the film or electrode."], "members": [{"member": "at −3% strain", "note": "It has doubts on the k-mesh. "}, {"member": "at −2% strain", "note": "It has doubts on the k-mesh. "}, {"member": "at −1% strain", "note": "It has doubts on the k-mesh and spin. "}, {"member": "at the polar bulk's lattice", "note": "It has doubts on the k-mesh, spin and carriers that may spill into the film in r²SCAN+rVV10.", "r²SCAN+rVV10": 0.151}]}, {"quantity": "the field along the polarisation, in MV/cm", "methods_and_checks": ["Each is a shorted, periodic stack at 0 K, relaxed in r²SCAN+rVV10 in VASP from one domain, with interfaces that the learned potential PET-MAD proposed. The other methods are single points on that structure. The electrodes are strained onto the film, by amounts and in cells that can differ between members. An alloy is one ordered arrangement. A stack with an electrode of pure Fe, Co or Ni has collinear spin, and any other has no spin, even if it's magnetic. A barrier is the distance from the Fermi level to the film's band edge, extrapolated to its outermost cations along the straight line of the electrostatic potential at its middle's atoms, whose slope is the field. In a polar (001) fluorite that line is fitted with a tail from each face, which falls to 31% a plane, so its field is the one that the middle would have without the faces' distortions. A cubic electrode on a perovskite starts from one registry in both polarities, and otherwise each polarity has its own lowest interfaces. A change in their bonding can outweigh the imperfect screening, and reverse the sign. The barriers' changes on switching also miss our mark. Eight are a mean of 0.7 eV (130%) from measured ones, which is worse than guessing no change. SrRuO₃'s screening length on BaTiO₃ is 2.1 and 3.4 times two measured ones. An electrode twice as thick moved two stacks' changes by 0.05 eV (14 and 10%). Faces of nearly the same energy can have very different barriers, and the search can miss a lower one. Between HfO₂, Hf₀.₅Zr₀.₅O₂ and ZrO₂ on one electrode, beyond the usual shift between those films, 30% of the barriers differed by over 0.25 eV (14% of their mean), and the worst by 2.5 eV, which can reverse the change on switching. So such a difference may come from the face that was found, and not from the film or electrode."], "members": [{"member": "at −3% strain", "note": "It has doubts on the k-mesh. "}, {"member": "at −2% strain", "note": "It has doubts on the k-mesh. "}, {"member": "at −1% strain", "note": "It has doubts on the k-mesh and spin. "}, {"member": "at the polar bulk's lattice", "note": "It has doubts on the k-mesh, spin and carriers that may spill into the film in r²SCAN+rVV10.", "r²SCAN+rVV10": -4.6, "PBEsol": -3.99, "LDA": -3.92, "RPBE": -4.09, "TASK": -5.06}]}]}